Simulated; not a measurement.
{"material": "amorphous In₁₄Te₈₆", "nominal_atomic_percent": {"In": 14.0, "Te": 86.0}, "how_its_cells_were_made": "A learned potential (a NEP) cooled 6 melts of about 100 atoms (starting temperature 1200 K) at 0.7 K/ps, under 0.3 GPa, and another, PET-MAD, annealed them. VASP, in r²SCAN+rVV10 without spin, then relaxed each glass's atoms and volume at 0 K. The melts were cooled under a load, which was chosen to bring six trial glasses near their measured densities. So fast a quench leaves more disorder than a real glass has, and the composition may really crystallise or unmix.", "cell": "Number 6 of 6. One cell's values scatter about the glass's.", "atoms_in_the_cell": {"In": 14, "Te": 86}, "structure": {"method": "A learned potential's quench, last relaxed in r²SCAN+rVV10 by our DFT code.", "cubic_cell_side_angstrom": 15.425, "positions_angstrom": {"In": [[8.02, 7.13, 6.05], [0.07, 14.17, 12.27], [3.79, 14.39, 9.19], [13.93, 4.55, 3.9], [7.32, 0.5, 13.55], [14.11, 7.25, 9.23], [10.18, 9.8, 8.53], [11.87, 2.23, 7.02], [1.37, 11.48, 9.98], [11.35, 0.53, 13.29], [14.5, 1.84, 0.23], [10.75, 2.89, 1.6], [1.97, 7.04, 2.98], [14.33, 0.46, 3.86]], "Te": [[7.57, 1.97, 11.17], [9.21, 12.87, 12.03], [12.37, 8.09, 7.08], [5.18, 3.58, 11.47], [7.98, 5.81, 1.35], [7.97, 12.96, 2.65], [9.35, 14.38, 14.65], [9.57, 8.61, 4.22], [12.51, 11.09, 9.76], [13.25, 13.92, 13.97], [14.2, 9.67, 2.98], [11.16, 5.04, 6.83], [0.26, 3.83, 1.84], [1.09, 7.42, 0.25], [12.48, 8.73, 0.65], [5.77, 11.78, 14.45], [13.57, 10.61, 7.19], [12.06, 2.49, 9.81], [8.55, 7.43, 8.86], [2.53, 2.59, 3.77], [1.25, 11.62, 12.81], [15.16, 4.73, 8.69], [4.37, 14.19, 4.66], [7.41, 8.55, 2.37], [9.97, 11.49, 6.06], [10.68, 13.65, 7.77], [4.02, 13.3, 0.49], [3.7, 11.72, 8.45], [12.47, 0.58, 1.76], [6.18, 10.48, 6.03], [11.21, 8.47, 12.04], [2.96, 9.72, 2.95], [0.71, 9.14, 8.42], [1.11, 13.11, 5.98], [1.36, 0.29, 0.01], [10.27, 5.12, 9.52], [4.73, 8.53, 0.44], [6.64, 3.28, 3.36], [14.37, 10.17, 14.31], [11.81, 12.67, 3.7], [8.17, 11.81, 9.39], [0.92, 1.43, 12.16], [5.91, 4.67, 8.3], [6.39, 15.33, 8.52], [6.12, 10.23, 10.46], [8.65, 4.37, 5.21], [10.46, 0.27, 10.61], [3.55, 14.81, 11.94], [2.41, 4.93, 14.64], [10.07, 7.04, 14.18], [1.61, 5.39, 6.68], [0.96, 10.43, 4.84], [3.35, 8.32, 12.01], [6.46, 6.68, 12.04], [5.2, 15.22, 2.12], [6.18, 2.22, 0.05], [13.67, 7.21, 11.97], [3.05, 7.73, 9.33], [1.36, 15.06, 2.76], [6.74, 13.92, 6.09], [13.82, 12.12, 1.78], [5.98, 11.09, 3.23], [15.16, 6.93, 4.79], [5.33, 7.86, 5.91], [7.54, 2.68, 7.21], [3.97, 2.44, 13.76], [3.81, 1.51, 6.11], [11.42, 5.28, 2.85], [13.9, 2.58, 13.05], [12.06, 11.4, 13.11], [10.92, 3.16, 14.24], [1.4, 0.06, 8.04], [15.01, 13.71, 9.46], [8.75, 5.12, 12.64], [5.62, 5.98, 15.39], [6.08, 13.61, 12.28], [3.84, 5.18, 4.07], [3.35, 3.5, 8.17], [2.15, 5.8, 12.0], [8.59, 1.44, 2.64], [13.97, 6.3, 0.73], [10.16, 11.61, 1.72], [10.02, 0.39, 5.99], [13.86, 13.87, 5.78], [7.63, 9.19, 12.57], [14.43, 2.5, 5.8]]}}, "density": {"method": "The volume that VASP's r²SCAN+rVV10 gave after the learned potential's quench.", "known_error": "It was about 4% under the measured density in 32 chalcogenide glasses and films.", "g_per_cm3": 5.69}, "thermal_conductivity": {"method": "Calculated by the harmonic theory of Allen and Feldman, in r²SCAN+rVV10 without spin, by our plane-wave PAW DFT code. That relaxed the cell's atoms again at its volume, to 0.003 eV/Å, and found its force constants by perturbation theory, at 300 eV and Γ. They were interpolated to 4×4×4 wavevectors. The long-ranged forces of the Born charges are left out in this cell, where the filled and empty levels at that k-point, which may be a defect's, lie within 0.5 eV, and the levels there are smeared by 0.05 eV. A mode's diffusivity sums its couplings to the others by the heat flux, and we gave that sum's delta function a Gaussian's standard deviation of 0.25 meV, which is four spacings of the lower half of the modes. The modes have Bose–Einstein statistics, and the structure is frozen at every temperature. Anharmonicity, the long free paths of sound waves, any electrons' heat and a film's interfaces are left out.", "known_error": "It usually reads low, and it failed its check on changes. For about 35 chalcogenide glasses and films at room temperature, it gave a median of about 0.75 of the measured value, and 0.6 to 1.15 for eight in ten. Most bulk selenides read about 0.7, as did Ge₂Sb₂Te₅, the best-measured film, while one laboratory's films and two Te-rich glasses mostly read high. It followed the changes among bulk Ge–Ga–Se glasses, but among like tellurides it did worse than assuming none. Other temperatures are unchecked, and many such glasses soften or crystallise below 600 K.", "cautions": ["Some of these results are doubtful; see the notes after them."], "at_300_k_w_per_m_k": 0.134, "along_x_y_and_z_at_300_k_w_per_m_k": [0.133, 0.139, 0.129], "by_temperature_w_per_m_k": {"100 K": 0.127, "150 K": 0.131, "200 K": 0.132, "250 K": 0.133, "300 K": 0.134, "400 K": 0.134, "500 K": 0.134, "600 K": 0.134}, "notes_on_the_results": {"cautions": ["In this cell, some interpolated modes away from Γ are imaginary, and are left out."]}}, "run_times": ["r²SCAN+rVV10 relaxation, perturbation theory and Allen–Feldman sums in our DFT code (100 atoms): 2,808 s on 16 vCPUs (AMD EPYC)."]}